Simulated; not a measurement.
{"series": "Knocking Ga, kicked with one shared ligand, off a rearranged form of amorphous InGaZnO₄ with OH, along the normal, after a modification (OH replaced by F)", "what_changes": "the coverage, and with it the site", "about": "These values are gathered from the members' own records, and the series may have further members that aren't given here. A pair of members is compared in the methods that have both. The methods disagree on it if two put it in opposite orders, each by more than any stated margin, and it's otherwise too close to tell if one is within that margin. Signs are counted likewise. A percentage is null where the mean size is within the margin. Agreement between methods doesn't show that they're right.", "quantities": [{"quantity": "the least kick that takes it off, in eV", "methods_and_checks": ["Molecular dynamics in r²SCAN in VASP, on few k-points, with each threshold found to within 3%. Where surfaces are compared, each has one site, chosen for its few bonds to the host, and beside a foreign atom if any is. It needn't be the easiest site. A group's atoms all get the same velocity, and the threshold for a recoil of just one of them could be quite different. A sample was searched again in other functionals. Three thresholds in r²SCAN were checked against electron-beam damage. A threshold's largest part is the energy to free an atom, which was checked by 24 elements' cohesive energies, without zero-point or spin–orbit terms. In r²SCAN those are a mean of 0.36 eV (6%) off, and the differences between elements 0.51 eV (25%), of which 94% have the right sign. The three thresholds meet the marks that were set beforehand, and those differences miss theirs, of 20%. Neither check has a surface of this sort, so it's unchecked."], "members": [{"member": "4 in the cell, or 3.4 per nm²: GaF from atom 71, with 4 bonds to In and O", "note": "Its own record lists doubts.", "r²SCAN": 19.0}, {"member": "6 in the cell, or 5.2 per nm²: GaF from atom 75, with 4 bonds to O and Zn", "note": "The search was stopped unfinished, for want of computing time. A kick of 14.75 eV took the Ga off, as GaFO. One of 11.8 eV didn't."}, {"member": "8 in the cell, or 6.9 per nm²: GaF from atom 87, with 5 bonds to F, In and O", "note": "GaFO leaves.", "r²SCAN": 13.8}]}, {"quantity": "the frozen removal energy, in eV", "methods_and_checks": ["In VASP, on few k-points. The energy to take the kicked atoms far away with every atom frozen, theirs and the slab's, as single points on the r²SCAN structure. The slab and the free atoms are each neutral, and each the lowest that a few starting spins led to. The other methods start from r²SCAN's electronic states, and only rVV10 has long-range dispersion. Nothing relaxes, so it's more than a desorption energy. It can't be measured."], "members": [{"member": "4 in the cell, or 3.4 per nm²: GaF from atom 71, with 4 bonds to In and O", "note": "Its own record lists doubts.", "r²SCAN": 9.22, "r²SCAN+rVV10": 9.52, "PBEsol": 8.91, "RPBE": 7.23, "HSE06": 9.23}, {"member": "6 in the cell, or 5.2 per nm²: GaF from atom 75, with 4 bonds to O and Zn", "r²SCAN": 8.21, "r²SCAN+rVV10": 8.53, "PBEsol": 8.06, "RPBE": 6.31, "HSE06": 8.09}, {"member": "8 in the cell, or 6.9 per nm²: GaF from atom 87, with 5 bonds to F, In and O", "r²SCAN": 9.38, "r²SCAN+rVV10": 9.67, "PBEsol": 9.05, "RPBE": 7.24, "HSE06": 9.38}], "agreement": {"margin": 0.1, "all methods": {"on_each_member's_sign": {"agree": 3, "disagree": 0}, "on_each_pair's_order": {"agree": 2, "disagree": 0, "too_close_to_tell": 1}}, "r²SCAN+rVV10 against r²SCAN": {"on_each_member's_sign": {"agree": 3, "disagree": 0}, "on_each_pair's_order": {"agree": 3, "disagree": 0}, "mean_difference": 0.303, "mean_absolute_difference_as_percent_of_the_mean_size": 3.4, "mean_absolute_difference_in_changes_between_members_as_percent_of_their_mean_size": 2.6}, "PBEsol against r²SCAN": {"on_each_member's_sign": {"agree": 3, "disagree": 0}, "on_each_pair's_order": {"agree": 3, "disagree": 0}, "mean_difference": -0.263, "mean_absolute_difference_as_percent_of_the_mean_size": 2.9, "mean_absolute_difference_in_changes_between_members_as_percent_of_their_mean_size": 15.4}, "RPBE against r²SCAN": {"on_each_member's_sign": {"agree": 3, "disagree": 0}, "on_each_pair's_order": {"agree": 2, "disagree": 0, "too_close_to_tell": 1}, "mean_difference": -2.01, "mean_absolute_difference_as_percent_of_the_mean_size": 22.5, "mean_absolute_difference_in_changes_between_members_as_percent_of_their_mean_size": 20.5}, "HSE06 against r²SCAN": {"on_each_member's_sign": {"agree": 3, "disagree": 0}, "on_each_pair's_order": {"agree": 3, "disagree": 0}, "mean_difference": -0.0367, "mean_absolute_difference_as_percent_of_the_mean_size": 0.5, "mean_absolute_difference_in_changes_between_members_as_percent_of_their_mean_size": 11.1}}}]}